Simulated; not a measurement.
{"formula": "CoGa", "space_group": "Pm-3m", "property": "vacancy", "of": {"defect": "Co vacancy", "charge": 0}, "method": {"name": "r²SCAN supercell, relaxed in a fixed cell", "program": "dft", "known_error": "In 25 pure metals the vacancy's energy was 0.3 eV from the measured one on average and up to 1.1 eV off; no alloy or metallic compound was checked, and of magnetic compounds only two oxides, whose O vacancies were 0.3 and 0.9 eV too high."}, "notes": ["The remaining notes are on the crystal's structure and ground state.", "r²SCAN can give a metal moments that are too large, or that the real one lacks, and can choose the wrong order."], "caution": "The crystal's structure or ground state is in some doubt; see the notes after the results.", "values": {"formation_energy_with_its_atom_put_in_its_element_eV": null, "element_as": null, "change_of_net_moment_muB": null}, "structure": {"cell": {"a": 2.856}, "sites": [["Co", "1a", 0, 0, 0], ["Ga", "1b", 0.5, 0.5, 0.5]], "relaxed_in": "r²SCAN", "starting_structure": "a measured one from the Crystallography Open Database"}, "ground_state": {"method": "r²SCAN", "program": "dft", "energy_above_hull_meV_per_atom": 0, "magnetic_order": "antiferromagnetic"}, "notes_on_the_results": {"notes": ["Its energy isn't settled. It changes the moments of atoms over 5.6 Å away by up to 0.4 μB, so the supercell has left the crystal's magnetic state. In a supercell of 64 atoms that repeats every 9.9 Å, the calculation gave 0.28 eV for the vacancy, against ferromagnetic fcc Co (space group Fm-3m, lower in r²SCAN than its usual form). The cell's net moment changed by 0.78 μB. A lone vacancy's energy in this crystal may be very different, so nothing here counts as a value. A learned potential (PET-OMat) gave DFT its first guess.", "The remaining notes are on the crystal's structure and ground state.", "In its magnetic order, a distortion strains the crystal by up to 1.9%, which is averaged out in the structure that is given."]}, "run_times": {"this_property": ["The learned potential PET-OMat, relaxations of a supercell with a vacancy (63 atoms, 1 defect position): 20 s on 16 vCPUs (Intel Xeon).", "r²SCAN relaxation in a fixed cell, 2 runs (3×3×3 k-mesh, spin-polarised, 4 steps): 44 s (64 atoms) and 53 s (63 atoms) on 16 vCPUs (AMD EPYC).", "r²SCAN single point, 2 runs (4 atoms, spin-polarised): 6 s (432 k-points) and 13 s (3,072 k-points) on 4 vCPUs (AMD EPYC).", "r²SCAN single point, 2 runs (63 atoms, spin-polarised): 41 s (3×3×3 k-mesh) and 2.5 min (192 k-points) on 16 vCPUs (AMD EPYC).", "Together these used 84 vCPU-minutes.", "Its runs, timed or not, include those on the perfect crystal, but not any shared ones behind its element's energy."]}}